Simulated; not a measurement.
{"formula": "La5Co2Te", "space_group": "I4/mcm", "property": "plasma frequency and Fermi velocity", "method": {"name": "r²SCAN", "program": "The DFT code and BoltzTraP2 26.3.1", "known_error": "In our tests on 28 metals, its plasma frequencies missed the measured ones by 13% in the median and were mostly too high, most of all in the magnets Fe and FeSn, at 1.7 and 2.6 times the measured."}, "notes": ["BoltzTraP2 interpolated the bands from 851 irreducible k-points. The sums over the Fermi surface are at 300 K, without spin–orbit coupling. The plasma frequency is Drude's, unscreened. All electrons are taken to have one mean free path λ, which isn't calculated. Correlations that make electrons heavier are left out.", "These are the figures of the magnetic order that is given, and can change much with that order.", "The remaining notes are on the crystal's structure and ground state.", "r²SCAN can give a metal moments that are too large, or that the real one lacks, and can choose the wrong order."], "caution": "The crystal's structure or ground state is in some doubt; see the notes after the results.", "values": {"plasma_frequency_eV": 2.07, "rms_fermi_velocity_1e5_m_per_s": 2.31, "resistivity_times_mean_free_path_1e-16_ohm_m2": 30.9, "lowest_plasma_frequency_eV": 1.5, "highest_plasma_frequency_eV": 2.3, "resistivity_times_mean_free_path_along_best_axis_1e-16_ohm_m2": 26.5, "resistivity_times_mean_free_path_along_worst_axis_1e-16_ohm_m2": 46.4, "spin_polarisation_of_current_percent": -9}, "structure": {"cell": {"a": 8.001, "c": 14.042}, "sites": [["La", "4c", 0, 0, 0], ["La", "16l", 0.1499, 0.6499, 0.1321], ["Co", "8h", 0.3313, 0.8313, 0], ["Te", "4a", 0, 0, 0.25]], "relaxed_in": "r²SCAN", "starting_structure": "a calculated one from the Alexandria database"}, "ground_state": {"method": "r²SCAN", "program": "dft", "energy_above_hull_meV_per_atom": 98, "magnetic_order": "ferrimagnetic", "kind_of_order_is_decided_in_this_method": false}, "notes_on_the_results": {"notes": ["The plasma frequency is 2.30 eV in the ab plane and 1.50 along c, with a root mean square of 2.07.", "The resistivity times λ is 26.5 × 10⁻¹⁶ Ω m² in the ab plane and 46.4 along c, with a harmonic mean of 30.9.", "The mean plasma frequency is 1.40 eV for the majority spin and 1.52 eV for the minority spin, which add in squares. In these sums the two spins have 0.38 and 0.48 states per eV and atom, with root-mean-square velocities of 2.35 and 2.28 × 10⁵ m/s. With one relaxation time, the current's spin polarisation is 9%, in favour of the minority spin.", "The remaining notes are on the crystal's structure and ground state.", "The magnetic order is undecided, since the lowest states are too close to rank with confidence."]}, "run_times": {"this_property": ["r²SCAN single point with band energies, 10 runs (16 atoms, 200 k-points, spin-polarised): from 66 s (bands at 27 k-points) to 7.9 min (bands at 320 k-points) on 16 vCPUs (Intel Xeon), summing to 37 min.", "BoltzTraP2, band interpolation and Boltzmann transport, 5 runs (16 atoms): from 4 s (19 bands, 27 irreducible k-points) to 10 s (20 bands, 851 irreducible k-points) on 4 vCPUs, summing to 28 s.", "Together these used 10 vCPU-hours."]}}